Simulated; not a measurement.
{"subject": "A step of wet etching: the Si–Sn bond of SiH₂(OH)–SnH₃, attacked in water by water, with 3 further water molecules", "context": "The cluster is a free molecule that stands for one site of SiGeSn, with no lattice to hold it. The etchant is met in rinses and every aqueous bath. Clusters and etchants are crossed systematically, so this needn't be a workable etch, and one step's rate isn't a film's etch rate.", "cluster_smiles": "O[SiH2:1][SnH3:2]", "etchant_smiles": "[OH2:3]", "numbered_atoms": "1 is the centre, 2 leaves it, and 3 or an atom like it attacks. Protons on N, O, S and halogens are free to move, so the names are of the starting forms.", "total_charge": 0, "method": {"search": "A learned potential (OrbMol-v2), with a correction for the solvent that we fitted to DFT, searched at random for the complexes, intermediates and saddles, with protons passing directly or by way of the other molecules. It kept only paths on which the named etchant breaks the named bond, though a water may bind the centre too, and which leave the cluster's other bonds whole. So an attack by another of the molecules, on another bond or on a capping group may be faster. Most of that search ran on a quicker network that we taught to copy the potential, which then refined the lowest. All structures are closed shells, so no path by way of radicals, or of the solid's own electrons and holes, was searched.", "structures_and_vibrations": "B3LYP-D4 in PySCF, in a C-PCM continuum of water with SMD's radii (but at least 2 Å for metals), then converged the lowest candidates, followed each saddle downhill to both its ends by relaxations in short steps, and gave the vibrations, by differences of its forces. Its basis is def2-SVP on H to F, and def2-TZVP on heavier atoms without the main groups' f functions, with diffuse functions on N, chalcogens and halogens. Every structure, vibration and energy here is from DFT or beyond. ", "energies": "Final energies are single points by PySCF, in the def2-TZVPD basis with density fitting, in SMD's continuum of water at 25 °C, with SMD18's radii for Br and I and at least 2 Å for each metal. Elements past Kr have def2's scalar-relativistic core potentials, and there is no other relativity, no spin–orbit coupling and no counterpoise correction. The second continuum is C-PCM, with 1.2 times the van der Waals radii (1.32 Å for H, and at least 2.4 Å for metals) and no surface tensions. The values in a vacuum are on the same structures. There most ions with two or more negative charges don't bind their last electrons, which only the basis holds in. CCSD(T) is a composite estimate of its basis limit in a vacuum, with ωB97M-V's solvation energy added: Hartree–Fock in quadruple zeta, MP2's correlation extrapolated from triple and quadruple zeta (both by PySCF), and Psi4's DLPNO-CCSD(T) less its local MP2 in triple zeta, with its normal cut-offs, but for a tight one on pairs and looser ones on triples. The bases are jun-cc-pV(n+d)Z for H, B to F and Al to Cl, cc-pwCVnZ for the d block, and aug-cc-pwCVnZ less its highest diffuse shell for the heavier p block, with core potentials from Cu on. The d block's outer cores and the heavier p block's d shells are correlated, and other cores are frozen. On 14 small reactions of ours, the local approximation was 0.014 eV (0.6% of their mean size) from canonical CCSD(T) on average, and at most 0.04 eV (3%), and bound every complex a little too weakly.", "charges_and_bond_orders": "Charges, Wiberg's bond orders (both in intrinsic atomic orbitals) and frontier levels are ωB97M-V's in SMD. Atoms are numbered by their lines in that point's own structure, and angles are in degrees.", "free_energies": "A free energy adds to each method's energy the zero-point and thermal terms of a rigid rotor and harmonic oscillator, with Grimme's free-rotor entropy for soft modes, at 1 mol/L. Each state is the lowest arrangement that was found for it, with no symmetry number or entropy of conformers, so values are for one bond. Changes of conformer and of hydrogen bonds, the moves of protons away from an intermediate's centre or within the reactants' and products' complexes, and a metal's uptake of water are all taken to be fast.", "barriers_and_rates": "The barrier is the largest rise in free energy along the path, from the separate reactants, their complex, or any intermediate that is reached before that rise's top. B3LYP-D4, with estimated thermal terms, judges which minima off the path are so reached. But where such a minimum seemed deep enough to raise the barrier, and its way in lay within about 30 kJ/mol of that top, ωB97M-V at 25 °C settles it for all methods. Every method's barrier is along the path that is lowest by ωB97M-V, which needn't be its own lowest. Rates are Eyring's, with no tunnelling or recrossing. The continuum is that of pure water at 25 °C at every temperature, which is a rough stand-in for a hot or concentrated bath, and its own entropy is counted in the energy. Bringing molecules together costs a gas's entropy here, so a barrier from the separate reactants probably grows too fast with temperature, by roughly 15 kJ/mol in 100 K, and these rates give no reliable activation energy."}, "known_errors": "These calculations missed their check against measurements, in every method. On 31 measured rates of molecules in water, ωB97M-V's barriers are 13 kJ/mol (17%) off on average, which is over a hundredfold in rate. It orders 49 of 53 clearly different pairs of molecules' rates rightly, but its differences are about as far off as the measured ones are large. Against 19 etch rates of Si, Ge and their compounds, each taken as one site's barrier, it's 27 kJ/mol (30%) off, and orders only 16 of 21 clear pairs rightly, so it doesn't predict selectivities. Its 22 activation energies are 30 kJ/mol (51%) too low on average. No molecule tested an oxidation, fluoride's attack on Si, or any bond of Si or Ge but Si–O, and nothing tested HfO₂, ZrO₂, a low-k film or any III–V compound but AlN. In our own tests, three new searches in place of the one, with an earlier and less thorough way of following them up, moved 102 barriers by 4 kJ/mol (6%) on average, 13 of them by over 10, and by at most 26. Converging and vibrating the structures again in a triple-zeta basis on every atom moved 21 smaller cases' barriers by 1.2 kJ/mol (1.4%) on average, and by at most 4. The forces leave out the grid's response. Adding it, on a finer grid, moved 34 structures' free energies by 0.3 kJ/mol on average (0.4% of a typical barrier), and by at most 3.", "separate_reactants": {"about": "The zero of every level is the cluster alone at 1 mol/L, and the etchant together with its waters at 13.8 mol/L, which is pure water's 55.3 shared among such clusters, each in the continuum.", "cluster": {"centre": "Si2", "centre's_charge": 0.81, "centre's_neighbours": [{"atoms": "Si2–Sn3", "group": "SnH₃, which leaves", "length_ang": 2.585, "bond_order": 0.94, "charge": 0.49}, {"atoms": "Si2–O1", "group": "OH", "length_ang": 1.669, "bond_order": 0.74, "charge": -0.91, "hydrogen_bonds_accepted": 0, "angle_from_the_leaving_atom": 112}, {"atoms": "Si2–H5", "group": "H", "length_ang": 1.483, "bond_order": 0.93, "charge": -0.15, "angle_from_the_leaving_atom": 111}, {"atoms": "Si2–H6", "group": "H", "length_ang": 1.489, "bond_order": 0.9, "charge": -0.18, "angle_from_the_leaving_atom": 110}], "highest_filled_eV": -9.332, "lowest_empty_eV": 0.867}, "etchant_with_its_waters": {"molecules": "4 H₂O", "highest_filled_eV": -11.552}}, "mechanism": "direct: no adduct of the new group was found to lie on the path", "lowest_path_found": [{"point": "the reactants' complex", "molecules": "SiSnH₆O + 4 H₂O", "free_energy_at_25_C_kJ_per_mol": {"ωB97M-V": 17.0, "PBE0-D3(BJ)": 10.6, "r²SCAN-D4": 12.3, "LC-ωPBE-D3(BJ)": 15.9, "CCSD(T)": 18.6, "ωB97M-V in C-PCM": 21.2}, "energy_without_thermal_terms_by_ωB97M-V_kJ_per_mol": -32.0, "centre": "Si2", "centre's_charge": 0.8, "centre's_neighbours": [{"atoms": "Si2–Sn3", "group": "SnH₃, which leaves", "length_ang": 2.588, "bond_order": 0.94, "charge": 0.47}, {"atoms": "Si2–O1", "group": "OH", "length_ang": 1.661, "bond_order": 0.75, "charge": -0.9, "hydrogen_bonds_accepted": 1, "angle_from_the_leaving_atom": 113}, {"atoms": "Si2–H9", "group": "H", "length_ang": 1.484, "bond_order": 0.93, "charge": -0.15, "angle_from_the_leaving_atom": 110}, {"atoms": "Si2–H10", "group": "H", "length_ang": 1.489, "bond_order": 0.91, "charge": -0.17, "angle_from_the_leaving_atom": 109}]}, {"point": "saddle 1", "what": "Between the two ends of its descents, Si2–O7 forms, Si2–Sn3 breaks and H21 moves from O7 to O6.", "unstable_mode_per_cm": "331i", "that_mode_mostly_changes": ["O6–H21", "O7–H21"], "free_energy_at_25_C_kJ_per_mol": {"ωB97M-V": 56.0, "PBE0-D3(BJ)": 55.8, "r²SCAN-D4": 43.6, "LC-ωPBE-D3(BJ)": 74.9, "CCSD(T)": 65.3, "ωB97M-V in C-PCM": 59.0}, "energy_without_thermal_terms_by_ωB97M-V_kJ_per_mol": 19.7, "centre": "Si2", "centre's_charge": 1.34, "centre's_neighbours": [{"atoms": "Si2–Sn3", "group": "SnH₃, which leaves", "length_ang": 3.657, "bond_order": 0.13, "charge": -0.2}, {"atoms": "Si2–O1", "group": "OH", "length_ang": 1.654, "bond_order": 0.73, "charge": -0.89, "hydrogen_bonds_accepted": 1, "angle_from_the_leaving_atom": 76}, {"atoms": "Si2–O7", "group": "OH₂", "length_ang": 1.712, "bond_order": 0.63, "charge": -0.77, "hydrogen_bonds_accepted": 0, "angle_from_the_leaving_atom": 177}, {"atoms": "Si2–H9", "group": "H", "length_ang": 1.47, "bond_order": 0.89, "charge": -0.17, "angle_from_the_leaving_atom": 76}, {"atoms": "Si2–H10", "group": "H", "length_ang": 1.47, "bond_order": 0.89, "charge": -0.18, "angle_from_the_leaving_atom": 78}], "other_changing_bonds": [{"atoms": "O6–H21", "length_ang": 1.299, "bond_order": 0.34}, {"atoms": "O7–H21", "length_ang": 1.139, "bond_order": 0.49}], "other_imaginary_modes_counted_as_real_per_cm": ["39i"]}, {"point": "intermediate 1", "what": "an intermediate with the bond broken and a new group on the centre", "molecules": "SiH₄O₂ + SnH₃⁻ + H₃O⁺ + 2 H₂O", "free_energy_at_25_C_kJ_per_mol": {"ωB97M-V": 27.2, "PBE0-D3(BJ)": 17.4, "r²SCAN-D4": 5.2, "LC-ωPBE-D3(BJ)": 48.3, "CCSD(T)": 35.7, "ωB97M-V in C-PCM": 32.1}, "energy_without_thermal_terms_by_ωB97M-V_kJ_per_mol": -24.0, "centre": "Si2", "centre's_charge": 1.38, "centre's_neighbours": [{"atoms": "Si2–Sn3", "group": "SnH₃, which leaves", "length_ang": 4.503, "bond_order": 0, "charge": -0.03}, {"atoms": "Si2–O1", "group": "OH", "length_ang": 1.656, "bond_order": 0.74, "charge": -0.88, "hydrogen_bonds_accepted": 1, "angle_from_the_leaving_atom": 62}, {"atoms": "Si2–O7", "group": "OH", "length_ang": 1.657, "bond_order": 0.74, "charge": -0.88, "hydrogen_bonds_accepted": 1, "angle_from_the_leaving_atom": 63}, {"atoms": "Si2–H9", "group": "H", "length_ang": 1.473, "bond_order": 0.91, "charge": -0.18, "angle_from_the_leaving_atom": 156}, {"atoms": "Si2–H10", "group": "H", "length_ang": 1.48, "bond_order": 0.87, "charge": -0.2, "angle_from_the_leaving_atom": 92}]}, {"point": "saddle 2", "what": "Between the two ends of its descents, H15 moves from O4 to Sn3.", "unstable_mode_per_cm": "1309i", "that_mode_mostly_changes": ["O4–H15", "Sn3–H15"], "free_energy_at_25_C_kJ_per_mol": {"ωB97M-V": 33.1, "PBE0-D3(BJ)": 30.7, "r²SCAN-D4": 17.2, "LC-ωPBE-D3(BJ)": 44.7, "CCSD(T)": 41.5, "ωB97M-V in C-PCM": 31.9}, "energy_without_thermal_terms_by_ωB97M-V_kJ_per_mol": -3.1, "centre": "Si2", "centre's_charge": 1.39, "centre's_neighbours": [{"atoms": "Si2–Sn3", "group": "SnH₄, which leaves", "length_ang": 4.541, "bond_order": 0, "charge": 0.14}, {"atoms": "Si2–O1", "group": "OH", "length_ang": 1.638, "bond_order": 0.79, "charge": -0.93, "hydrogen_bonds_accepted": 0, "angle_from_the_leaving_atom": 64}, {"atoms": "Si2–O7", "group": "OH", "length_ang": 1.661, "bond_order": 0.73, "charge": -0.88, "hydrogen_bonds_accepted": 1, "angle_from_the_leaving_atom": 52}, {"atoms": "Si2–H9", "group": "H", "length_ang": 1.478, "bond_order": 0.88, "charge": -0.2, "angle_from_the_leaving_atom": 106}, {"atoms": "Si2–H10", "group": "H", "length_ang": 1.479, "bond_order": 0.88, "charge": -0.2, "angle_from_the_leaving_atom": 140}], "other_changing_bonds": [{"atoms": "Sn3–H15", "length_ang": 1.975, "bond_order": 0.59}, {"atoms": "O4–H15", "length_ang": 1.279, "bond_order": 0.35}]}, {"point": "the products' complex", "molecules": "SiH₄O₂ + SnH₄ + 3 H₂O", "free_energy_at_25_C_kJ_per_mol": {"ωB97M-V": -71.1, "PBE0-D3(BJ)": -56.6, "r²SCAN-D4": -66.8, "LC-ωPBE-D3(BJ)": -65.3, "CCSD(T)": -65.6, "ωB97M-V in C-PCM": -62.0}, "energy_without_thermal_terms_by_ωB97M-V_kJ_per_mol": -106.5, "centre": "Si2", "centre's_charge": 1.38, "centre's_neighbours": [{"atoms": "Si2–Sn3", "group": "SnH₄, which leaves", "length_ang": 4.779, "bond_order": 0, "charge": 0.64}, {"atoms": "Si2–O1", "group": "OH", "length_ang": 1.646, "bond_order": 0.77, "charge": -0.94, "hydrogen_bonds_accepted": 0}, {"atoms": "Si2–O6", "group": "OH", "length_ang": 1.643, "bond_order": 0.78, "charge": -0.94, "hydrogen_bonds_accepted": 0}, {"atoms": "Si2–H9", "group": "H", "length_ang": 1.477, "bond_order": 0.89, "charge": -0.2}, {"atoms": "Si2–H10", "group": "H", "length_ang": 1.486, "bond_order": 0.85, "charge": -0.23}]}], "barrier": {"at_25_C_kJ_per_mol": {"ωB97M-V": 56.0, "PBE0-D3(BJ)": 55.8, "r²SCAN-D4": 43.6, "LC-ωPBE-D3(BJ)": 74.9, "CCSD(T)": 65.3, "ωB97M-V in C-PCM": 59.0}, "range_over_the_methods_kJ_per_mol": 31.3, "that_range_as_percent_of_ωB97M-V's_barrier": 56, "by_ωB97M-V_it_runs": "from the separate reactants to saddle 1", "its_parts_by_ωB97M-V_kJ_per_mol": {"energy_in_a_vacuum": 121.6, "the_continuum": -101.9, "zero_point_energy": -3.8, "thermal_enthalpy": -0.8, "minus_T_times_entropy": 40.8}, "the_same_rise_by_the_structures'_B3LYP-D4_kJ_per_mol": 56.1}, "rates": [{"celsius": 25, "barrier_by_ωB97M-V_kJ_per_mol": 56.0, "log10_of_the_rate_per_second_in_pure_water": {"ωB97M-V": 3.0, "PBE0-D3(BJ)": 3.0, "r²SCAN-D4": 5.1, "LC-ωPBE-D3(BJ)": -0.3, "CCSD(T)": 1.4, "ωB97M-V in C-PCM": 2.5}}, {"celsius": 80, "barrier_by_ωB97M-V_kJ_per_mol": 64.5, "log10_of_the_rate_per_second_in_pure_water": {"ωB97M-V": 3.3, "PBE0-D3(BJ)": 3.4, "r²SCAN-D4": 5.1, "LC-ωPBE-D3(BJ)": 0.5, "CCSD(T)": 1.9, "ωB97M-V in C-PCM": 2.9}}, {"celsius": 160, "barrier_by_ωB97M-V_kJ_per_mol": 77.2, "log10_of_the_rate_per_second_in_pure_water": {"ωB97M-V": 3.6, "PBE0-D3(BJ)": 3.7, "r²SCAN-D4": 5.1, "LC-ωPBE-D3(BJ)": 1.4, "CCSD(T)": 2.5, "ωB97M-V in C-PCM": 3.3}}], "net_reaction": {"about": "That bond's reaction with the neutral reagent, between separate molecules in the continuum with no explicit water, each at 1 mol/L but for water, which is pure. Against eight measured equilibria, ωB97M-V's net reactions are 28 kJ/mol (109%) too favourable for the four in which HF replaces a borate's OH, and 6 (47%) off on average for the rest.", "smiles": "O + O[SiH2][SnH3] >> O[SiH2]O + [SnH4]", "free_energy_at_25_C_kJ_per_mol": {"ωB97M-V": -97.1, "PBE0-D3(BJ)": -79.7, "r²SCAN-D4": -92.4, "LC-ωPBE-D3(BJ)": -88.8, "CCSD(T)": -92.1, "ωB97M-V in C-PCM": -100.8}, "energy_without_thermal_terms_by_ωB97M-V_kJ_per_mol": -80.4}, "other_saddles_or_held_points": {"about": "These are the structures' own B3LYP-D4 energies, with no thermal terms, above the reactants' complex. None is on the paths above.", "list": [{"between": ["intermediate 1", "an intermediate with the bond broken and a new group on the centre"], "is_a_saddle": true, "energy_kJ_per_mol": 53.3, "changing_bonds_ang": ["Si–O 3.11", "O–H 1.20", "O–H 1.22"]}, {"between": ["intermediate 1", "an adduct"], "is_a_saddle": true, "energy_kJ_per_mol": 55.1, "changing_bonds_ang": ["Si–Sn 3.27", "O–H 1.43", "O–H 1.06"]}]}, "starts_in_the_search": 9140, "series": ["MH₂(OH)–M′H₃, in which what changes is the elements M and M′", "SiH₂(OH)–SnH₃ with each etchant"], "structures_ang": {"the separate cluster": ["O 0.509 0.593 -2.043", "Si 0.985 0.416 -0.453", "Sn -0.856 -0.653 1.013", "H -0.307 1.084 -2.225", "H 2.187 -0.449 -0.518", "H 1.383 1.733 0.118", "H -0.373 -0.714 2.661", "H -2.317 0.249 0.933", "H -1.211 -2.258 0.513"], "the reactants' complex": ["O 0.804 1.093 1.328", "Si -0.567 0.653 2.155", "Sn -2.143 -0.870 0.779", "O 1.007 -1.885 -1.448", "O 2.560 -0.886 0.581", "O 0.583 2.309 -1.002", "O -0.291 0.259 -2.549", "H 0.695 1.591 0.461", "H -0.096 -0.072 3.360", "H -1.320 1.861 2.594", "H -2.663 -0.132 -0.685", "H -1.408 -2.368 0.361", "H -3.560 -1.242 1.682", "H 0.307 -2.363 -0.975", "H 1.599 -1.544 -0.731", "H 3.385 -0.476 0.280", "H 1.996 -0.137 0.888", "H 0.241 1.597 -1.607", "H -0.090 3.006 -1.019", "H -1.217 0.132 -2.286", "H 0.180 -0.527 -2.167"], "saddle 1": ["O 0.710 -0.432 0.369", "Si -0.932 -0.615 0.285", "Sn 0.155 -3.519 2.225", "O 1.703 1.808 -1.040", "O -0.541 3.015 0.088", "O -0.174 0.982 -2.781", "O -1.358 0.736 -0.676", "H 1.157 -1.137 0.877", "H -1.383 -1.771 -0.503", "H -1.634 -0.416 1.561", "H 0.967 -5.046 1.736", "H -1.435 -4.338 2.400", "H 0.560 -3.773 3.956", "H 2.654 1.981 -1.120", "H 1.615 0.995 -0.496", "H -0.493 3.165 1.046", "H 0.383 2.838 -0.201", "H -0.566 1.665 -3.352", "H 0.649 1.375 -2.386", "H -1.147 1.671 -0.278", "H -0.891 0.815 -1.711"], "intermediate 1": ["O -0.876 -1.556 0.774", "Si -1.088 -0.403 1.944", "Sn 3.086 -1.083 0.401", "O 0.330 0.604 -2.125", "O -1.460 -1.175 -1.867", "O -0.493 2.451 -0.594", "O -0.153 0.934 1.653", "H 0.060 -1.868 0.660", "H -2.493 0.034 1.865", "H -0.736 -0.970 3.264", "H 1.614 -2.139 0.581", "H 2.303 0.214 1.410", "H 2.375 -0.344 -1.106", "H -0.416 -0.120 -2.062", "H 1.152 0.213 -1.690", "H -1.382 -1.361 -0.899", "H 0.026 1.399 -1.529", "H 0.086 3.229 -0.559", "H -2.354 -0.821 -1.996", "H -0.401 2.008 0.286", "H 0.821 0.754 1.588"], "saddle 2": ["O -1.178 1.109 -1.464", "Si 0.338 1.271 -2.064", "Sn -0.557 -2.679 -0.009", "O -0.138 -0.297 2.160", "O 2.206 0.558 1.241", "O -1.757 1.646 1.156", "O 1.420 0.203 -1.394", "H -1.372 1.332 -0.521", "H 0.210 1.026 -3.516", "H 0.923 2.594 -1.760", "H -2.069 -2.925 -0.864", "H 0.477 -2.400 -1.423", "H -0.127 -4.357 0.276", "H -0.759 0.419 1.858", "H -0.355 -1.271 1.360", "H 2.034 0.431 0.279", "H 0.777 0.020 1.887", "H -2.703 1.547 1.354", "H -1.529 2.544 1.448", "H 2.957 -0.020 1.447", "H 1.203 -0.751 -1.451"], "the products' complex": ["O -1.257 -0.821 -1.724", "Si -0.770 -2.146 -0.877", "Sn 2.363 1.453 -1.128", "O -1.610 1.443 -0.227", "O 1.021 -0.625 2.006", "O 0.753 -2.029 -0.274", "O -1.598 0.154 2.236", "H -0.783 1.955 -0.254", "H -0.757 -3.256 -1.851", "H -1.720 -2.397 0.238", "H 1.464 0.905 -2.473", "H 3.393 0.210 -0.563", "H 3.301 2.815 -1.579", "H 0.890 -1.513 0.568", "H -2.311 2.070 -0.466", "H 0.088 -0.326 2.154", "H 1.505 0.187 1.785", "H 1.295 1.912 0.132", "H -1.698 0.631 1.380", "H -2.147 -0.639 2.143", "H -1.421 0.017 -1.227"]}, "run_times": ["search by a learned potential (OrbMol-v2) plus a model of solvation, 2 runs (12 to 21 atoms): 287 to 916 s each on 16 vCPUs (AMD EPYC, Intel Xeon).", "convergence of saddles, with the descents to their ends, by B3LYP-D4 in C-PCM water, in PySCF, 6 runs (21 atoms): 492 to 2,213 s each on 8 vCPUs (AMD EPYC, Intel Xeon).", "relaxation of the lowest candidates by B3LYP-D4 in C-PCM water, in PySCF, 3 runs (21 atoms): 261 to 387 s each on 8 vCPUs (AMD EPYC, Intel Xeon).", "vibrations by B3LYP-D4 in C-PCM water, in PySCF, 5 runs (21 atoms): 381 to 490 s each on 16 vCPUs (AMD EPYC, Intel Xeon).", "def2-TZVPD single points in PySCF, in four functionals in SMD water, and in ωB97M-V also in C-PCM and a vacuum, 12 runs (3 to 21 atoms): 18 to 434 s each on 4 vCPUs (AMD EPYC, Intel Xeon).", "search by a learned potential (OrbMol-v2) plus a model of solvation, 4 runs (3 to 9 atoms): 10 to 135 s each on 4 vCPUs (AMD EPYC).", "relaxation of the lowest candidates by B3LYP-D4 in C-PCM water, in PySCF, 5 runs (3 to 12 atoms): 13 to 133 s each on 4 vCPUs (AMD EPYC).", "vibrations by B3LYP-D4 in C-PCM water, in PySCF, 5 runs (3 to 12 atoms): 7 to 235 s each on 4 vCPUs (AMD EPYC, Intel Xeon)."]}